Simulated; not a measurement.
{"formula": "TiGeTe6", "space_group": "C2/m", "property": "point defect", "of": {"defect": "F on Te's site", "site": ["Te", "4i", 0.3456, 0, 0.9812]}, "method": {"name": "HSE06 supercell at one k-point, with the atoms held where r²SCAN+rVV10 left them after a search in PBEsol, and corrected for its size", "program": "VASP 6.6.1, with our DFT code for the band gap and the permittivities, our DFT code for the step to the valence-band top, and pydefect 0.10.1 for the correction", "known_error": "Twenty donors' levels were 0.13 eV from measured ones on average, but the eight deeper than 0.1 eV were 0.3 off and the worst 1.2. Any check of this hybrid's levels against measurement, here or in the notes, used r²SCAN's step from the supercell's highest filled level to the valence-band top. None was repeated with the hybrid's own step, which is used here. That step is calculated in our DFT code, and is taken to be the same in VASP."}, "notes": ["Only the nearest neighbours are listed, so longer bonds may be left out."], "caution": "Some of these results are doubtful; see the notes after them.", "structure": {"cell": {"a": 14.289, "b": 3.916, "c": 17.631, "beta": 104.96}, "sites": [["Ti", "4i", 0.2357, 0, 0.2598], ["Ge", "4i", 0.2203, 0, 0.4066], ["Te", "4i", 0.0893, 0, 0.1163], ["Te", "4i", 0.1281, 0, 0.6545], ["Te", "4i", 0.1831, 0, 0.8202], ["Te", "4i", 0.3456, 0, 0.9812], ["Te", "4i", 0.3746, 0, 0.5361], ["Te", "4i", 0.4149, 0, 0.7459]], "relaxed_in": "r²SCAN+rVV10", "starting_structure": "a calculated one from the Materials Project"}, "values": {"host_band_gap_eV": 0.56, "stable_charges": [1, -1], "further_charges_may_be_stable": true, "transition_levels": [{"charges": "+1/-1", "above_valence_band_eV": 0.37, "below_conduction_band_eV": 0.19}]}, "ground_state": {"method": "r²SCAN+rVV10", "program": "our DFT code", "energy_above_hull_meV_per_atom": 0, "magnetic_order": "none"}, "notes_on_the_results": {"notes": ["Charges from +1 to −3 were calculated, in a supercell of 80 atoms whose images lie 12.1 Å apart. There, at one mean-value k-point, away from Γ, VASP relaxed 21 defect structures with PBEsol, and then, with r²SCAN+rVV10, the best at each charge that the defect held. A relaxation stops, often at its first step in the second functional, once it is predicted to gain under 4 meV more in the first or 8 meV in the second, and that gain is counted. One that runs out of steps may have up to 50 meV left. The size correction (after Kumagai and Oba) uses a static permittivity of 9 to 66 by axis, from our DFT code's perturbation theory with r²SCAN. That functional gives this crystal a direct gap of only 0.53 eV, so the permittivity is a rough one, from a coarse k-mesh that avoids the points of high symmetry. Of three sites it is on the one that is lowest at a charge of +1, by 0.14 and 0.20 eV in PBEsol. Its other charges were started only there, and on another site its levels may differ. Of the six sites that Te has, only three were calculated.", "VASP then ran HSE06 on five of the defect's structures and on the perfect cell, with the atoms held. Those are the states that were stable in r²SCAN or might become so, and the hybrid hasn't tested any other charge. The valence-band top is the perfect cell's highest level, moved by HSE06's own step from its k-point to the true top, and the gap of 0.6 eV is HSE06's by our DFT code. These values leave out spin–orbit coupling, which narrows the ground state's gap by 0.05 eV. The step from the perfect cell's highest filled level to the valence-band top is 0.09 eV, by two HSE06 runs in our DFT code on r²SCAN+rVV10's structures: the perfect supercell at its one k-point, and the crystal's own cell on a k-mesh. Having only one k-point shifts that level, usually downwards through the exact exchange, and counting the step from it cancels that error.", "A charge of −2 isn't counted, since in r²SCAN the last carrier at −2 lies on the host, and is repelled by the defect.", "As the Fermi level rises through the gap, the defect's charge seems to go from +1 to −1, then −2. (+1/−1) lies 0.37 eV above the valence-band top and 0.19 eV below the conduction-band bottom. It takes more than one electron at once (negative U), and there the charge 0 lies 0.17 eV higher. (−1/−2) isn't settled, and came out 0.52 eV above the valence-band top and 0.04 eV below the conduction-band bottom.", "Counting from the valence-band top, the study from r²SCAN+rVV10's energies, in the same gap, has (+1/−1) at 0.29 eV; (−1/−2) at 0.49 eV. Not all of that study's levels are settled.", "At a charge of +1, it has 3 Te at 2.29 to 3.19 Å, where Te had 3 Te at 2.91 to 3.17 Å, and lies 0.9 Å off the site. At a charge of −1, it has 2 Te at 2.23 to 2.71 Å, where Te had 3 Te at 2.91 to 3.17 Å (of which 2 Te are now 3.40 to 3.43 Å away), and lies 1.7 Å off the site. At a charge of −2, with one unpaired electron and 53% of the atoms' spin on two Te, it has 2 Te at 2.22 to 2.68 Å, where Te had 3 Te at 2.91 to 3.17 Å (of which 2 Te are now 3.39 Å away), and lies 1.7 Å off the site.", "That near the conduction-band bottom, and at so high a charge, (−1/−2) may not lie in the gap at all, given the error of the correction for the cell's size.", "The remaining notes are on the crystal's structure and ground state.", "In r²SCAN+rVV10, a gap as narrow as this crystal's is often half the real one, or less."]}, "run_times": {"this_property": ["Our DFT code, r²SCAN single point (16 atoms, 24 k-points): 12 s on 4 vCPUs (AMD EPYC).", "Our DFT code, r²SCAN single point (16 atoms, 90 k-points): 7 s on 16 vCPUs (AMD EPYC).", "Our DFT code, r²SCAN single point with band energies, 4 runs (16 atoms, 60 k-points): from 11 s (bands at 11 k-points) to 37 s (bands at 88 k-points) on 16 vCPUs (AMD EPYC), summing to 91 s.", "Our DFT code, HSE06 single point with band energies (16 atoms, 40 k-points, bands at 9 k-points): 6.9 min on 32 vCPUs (AMD EPYC).", "Our DFT code, HSE06 single point (16 atoms, 40 k-points): 4.3 min on 32 vCPUs (AMD EPYC).", "Our DFT code, r²SCAN single point with band energies (16 atoms, 48 k-points, bands at 4 k-points): 25 s on 4 vCPUs (AMD EPYC).", "Our DFT code, r²SCAN DFPT permittivity and Born charges with their ground state (16 atoms, 24 k-points): 7.0 min on 16 vCPUs (AMD EPYC).", "Our DFT code, r²SCAN DFPT Γ-point phonons with their ground state (16 atoms, 24 k-points): 36 min on 16 vCPUs (AMD EPYC).", "pydefect, finite-size charge corrections, 26 runs: 2 to 4 s each on 4 vCPUs (AMD EPYC), summing to 79 s.", "Our DFT code, HSE06 single point of the perfect supercell for the step to the valence-band top (80 atoms, 1 k-point): 91 s on 16 vCPUs (Intel Xeon).", "Our DFT code, HSE06 single point with band edges for the step to the valence-band top (16 atoms, 56 k-points): 36 s on 16 vCPUs (Intel Xeon).", "Its runs, timed or not, include those on the perfect crystal, and the semilocal search for the defect's structures."]}}